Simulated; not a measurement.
{"formula": "Gd5Rh3", "space_group": "P6_3/mcm", "property": "Mössbauer parameters", "of": {"nucleus": "155Gd"}, "method": {"name": "r²SCAN", "program": "dft", "known_error": "In our tests its isomer shifts missed 17 measured ones by 0.02 mm/s on average, of a range of 0.7."}, "notes": ["The parameters are for atoms at rest. Velocities are for the γ ray of 86.5 keV. The coupling is eQVzz, for the ground level's tabulated quadrupole moment Q of +1270 mb (Stone, IAEA, INDC(NDS)-0833, 2021). A site's number counts its element's sites in the structure's order.", "The isomer shift is against a source in SmPd₃, from the density at the nucleus by a straight line that is fitted to the measured shifts of 17 sites. Thirteen of those sites are in closely related silicides, and none is in an oxide. In our tests on three metals, Vzz was 0.4 to 1.6 times the measured one.", "Spin–orbit coupling is left out, which can move the gradients at and beside Gd. In our tests it moved some heavy elements' by next to nothing, and Bi's in Bi₂Se₃ by over half.", "The gradients are those of the magnetic state, whose order, uneven filling of the orbitals or slight distortion can give a site a gradient or an asymmetry that the structure's symmetry forbids.", "The remaining notes are on the crystal's structure and ground state.", "r²SCAN can choose the wrong magnetic order in a metal."], "caution": "The crystal's structure or ground state is in some doubt; see the notes after the results.", "structure": {"cell": {"a": 8.283, "c": 6.416}, "sites": [["Gd", "4d", "1/3", "2/3", 0], ["Gd", "6g", 0.2536, 0, 0.25], ["Rh", "6g", 0.6063, 0, 0.25]], "relaxed_in": "r²SCAN", "starting_structure": "a calculated one from the Open Quantum Materials Database"}, "values": {"sites": {"Gd1": {"isomer_shift_mm_per_s": -0.04, "quadrupole_coupling_mm_per_s": 5.42, "Vzz_1e21_V_per_m2": 12.3, "asymmetry": 0, "Vzz_axis": "along c (towards a neighbouring Gd)"}, "Gd2": {"isomer_shift_mm_per_s": 0.03, "quadrupole_coupling_mm_per_s": 2.39, "Vzz_1e21_V_per_m2": 5.43, "asymmetry": 0.28, "Vzz_axis": "at right angles to c (towards a neighbouring Rh)"}}, "mean_isomer_shift_mm_per_s": 0.0}, "ground_state": {"method": "r²SCAN", "program": "dft", "energy_above_hull_meV_per_atom": 20, "magnetic_order": "ferromagnetic", "kind_of_order_is_decided_in_this_method": false}, "notes_on_the_results": {"notes": ["No hyperfine field is given, since in our tests at Eu and Gd its contact part was 3 to 8 times the whole measured field.", "The remaining notes are on the crystal's structure and ground state.", "The magnetic order is undecided, since the lowest states are too close to rank with confidence."]}, "run_times": {"this_property": ["r²SCAN single point with electric field gradients, 2 runs (16 atoms, spin-polarised): 95 s (288 k-points) and 2.3 min (640 k-points) on 16 vCPUs (AMD EPYC)."]}}